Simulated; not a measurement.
{"formula": "Fe2(SO4)3", "space_group": "P2_1/c", "property": "Bader charges", "method": {"name": "r²SCAN+U (U = 2.5 eV on Fe), with Bader's analysis of the density", "program": "our DFT code", "known_error": "In our tests on over 100 crystals, our DFT code's and VASP's mean charges of an element differed by 0.01 e in the median, and by about 0.3 e at most, in perchlorates, where our DFT code's match a calculation with all the electrons."}, "notes": ["A Bader charge is not an oxidation state: in a salt it's usually smaller, and in an alloy it also counts how the atoms share the space.", "Our own script averages the atoms' charges, and gives any maximum of the density on a bond between two like atoms of a non-metal or metalloid to those atoms.", "The remaining notes are on the crystal's structure and ground state.", "In our tests on oxides, the gap in r²SCAN with a U missed measured ones by 0.5 eV on average, and was about as often too wide as too narrow.", "r²SCAN+U can choose the wrong magnetic order, or give one to a crystal that really has none."], "caution": "The crystal's structure or ground state is in some doubt; see the notes after the results.", "structure": {"cell": {"a": 8.328, "b": 8.586, "c": 14.247, "beta": 124.97}, "sites": [["Fe", "4e", 0.1323, 0.0338, 0.3835], ["Fe", "4e", 0.3683, 0.0344, 0.1152], ["S", "4e", 0.0364, 0.6159, 0.6453], ["S", "4e", 0.2552, 0.1197, 0.6511], ["S", "4e", 0.4567, 0.7477, 0.9946], ["O", "4e", 0.0343, 0.7269, 0.1859], ["O", "4e", 0.1077, 0.5029, 0.7388], ["O", "4e", 0.1177, 0.0814, 0.6811], ["O", "4e", 0.1633, 0.0898, 0.529], ["O", "4e", 0.1651, 0.0735, 0.9496], ["O", "4e", 0.1685, 0.6121, 0.6074], ["O", "4e", 0.2666, 0.6724, 0.9485], ["O", "4e", 0.3023, 0.213, 0.1758], ["O", "4e", 0.3843, 0.1343, 0.4382], ["O", "4e", 0.4336, 0.0235, 0.7194], ["O", "4e", 0.4594, 0.6902, 0.3989], ["O", "4e", 0.4853, 0.627, 0.5734]], "relaxed_in": "r²SCAN+U (U = 2.5 eV on Fe)", "starting_structure": "a measured one from the Crystallography Open Database"}, "values": {"mean_charges_e": {"Fe": 2.1, "S": 4.15, "O": -1.39}, "mean_basin_volumes_Å3": {"Fe": 7.5, "S": 3.4, "O": 15.2}}, "ground_state": {"method": "r²SCAN+U", "program": "our DFT code", "energy_above_hull_meV_per_atom": 0, "magnetic_order": "ferrimagnetic"}, "notes_on_the_results": {"notes": ["The remaining notes are on the crystal's structure and ground state.", "Its volume ends 6% larger than in the measured structure from which it began, which is beyond the usual error.", "Its opposed Fe moments are equal, as in an antiferromagnet, and it counts as ferrimagnetic only because no symmetry relates their sites."]}, "run_times": {"this_property": ["Our DFT code, r²SCAN+U single point with Bader charges (68 atoms, 60 k-points, spin-polarised): 3.1 min on 16 vCPUs (AMD EPYC)."]}}